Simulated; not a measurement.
{"formula": "Al3O3N", "space_group": "R-3m", "property": "effective masses", "method": {"name": "r²SCAN without spin–orbit coupling or phonons, as the bare bands' conductivity masses, averaged over each edge's carriers at 300 K", "program": "The DFT code and BoltzTraP2 26.3.1", "known_error": "In our tests against HSE06 with spin–orbit coupling, r²SCAN's mean masses were 8% off for the electrons of 12 semiconductors and 13% off for the holes of nine, which were mostly too light."}, "notes": ["A carrier's mass is the harmonic mean over directions.", "The distance to the next band is the least at one k-point, among the states within 0.1 eV of the edge.", "The remaining notes are on the crystal's structure and ground state.", "The gap in r²SCAN is typically 20 to 30% too narrow, by our tests."], "values": {"electron_mass_mₑ": 0.39, "electron_masses_by_direction_mₑ": {"in the ab plane": 0.38, "along c": 0.41}, "electron_density_of_states_mass_mₑ": 0.39, "effective_density_of_conduction_states_at_300_K_per_cm3": 6e+18, "conduction_bottom_at": "Γ", "distance_to_the_next_conduction_band_eV": 1.42, "hole_mass_mₑ": 1.8, "hole_masses_by_direction_mₑ": {"in the ab plane": 1.4, "along c": 3.8}, "hole_density_of_states_mass_mₑ": 4.3, "effective_density_of_valence_states_at_300_K_per_cm3": 2.2e+20, "valence_top_at": "Γ", "distance_to_the_next_valence_band_eV": 0.0}, "structure": {"cell": {"a": 5.617, "c": 13.954}, "sites": [["Al", "3a", 0, 0, 0], ["Al", "6c", 0, 0, 0.3675], ["Al", "9d", 0.5, 0, 0.5], ["O", "18h", 0.1579, 0.8421, 0.0826], ["N", "6c", 0, 0, 0.2376]], "relaxed_in": "r²SCAN", "starting_structure": "a calculated one from the Materials Project"}, "ground_state": {"method": "r²SCAN", "program": "dft", "energy_above_hull_meV_per_atom": 57, "magnetic_order": "none"}, "notes_on_the_results": {"notes": ["Two bands meet at the valence top."]}, "run_times": {"this_property": ["r²SCAN single point with band energies (14 atoms, 4×4×4 k-mesh, bands at 49 k-points): 8 s on 4 vCPUs (AMD EPYC).", "r²SCAN single point with band energies, 5 runs (14 atoms, 4×4×4 k-mesh): from 6 s (bands at 248 k-points) to 9 s (bands at 247 k-points) on 16 vCPUs (AMD EPYC), summing to 34 s.", "BoltzTraP2, band interpolation and Boltzmann transport (14 atoms, 5 bands, 668 irreducible k-points): 28 s on 4 vCPUs (Intel Xeon).", "Together these used 11 vCPU-minutes."]}}